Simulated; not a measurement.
{"material": "amorphous Y₃₉Si₃₃Al₂₈ oxide", "nominal_atomic_percent": {"Al": 10.51, "O": 62.48, "Si": 12.38, "Y": 14.63}, "how_its_cells_were_made": "The learned potential PET-MAD-S 1.6 cooled 6 melts of about 98 atoms (starting temperature 3800 to 4300 K) at 84 to 94 K/ps, with its pressure corrected to DFT's, to 45% of their starting temperature, and then to 300 K in a few ps. VASP, in r²SCAN+rVV10 without spin, then relaxed each glass's atoms and volume at 0 K. Springs kept the hot anions from pairing. So fast a quench leaves more disorder than a real glass has, and the composition may really crystallise or unmix.", "cell": "Number 2 of 6. One cell's values scatter about the glass's.", "atoms_in_the_cell": {"Al": 10, "O": 62, "Si": 13, "Y": 14}, "structure": {"method": "A learned potential's quench, last relaxed in r²SCAN+rVV10 by our DFT code.", "cubic_cell_side_angstrom": 10.719, "positions_angstrom": {"Al": [[1.02, 10.25, 9.74], [7.23, 4.53, 2.64], [4.02, 8.9, 4.91], [5.49, 1.05, 7.57], [2.25, 0.72, 1.41], [1.12, 9.67, 3.77], [6.61, 0.7, 9.9], [10.08, 3.36, 2.79], [1.95, 3.5, 4.93], [6.7, 9.19, 2.88]], "O": [[6.81, 6.46, 5.44], [8.85, 4.54, 3.45], [7.55, 9.46, 6.56], [7.99, 6.28, 7.92], [2.82, 9.44, 3.85], [2.98, 2.12, 5.14], [10.5, 6.39, 9.13], [7.03, 6.98, 10.29], [6.64, 2.03, 8.56], [10.5, 8.74, 2.98], [4.71, 4.84, 6.2], [6.69, 6.09, 2.01], [7.94, 10.09, 4.04], [9.08, 8.56, 8.63], [3.86, 1.65, 7.84], [7.18, 3.47, 1.28], [0.5, 0.32, 4.92], [5.26, 1.44, 0.19], [0.27, 2.99, 4.49], [9.96, 7.24, 6.68], [0.65, 1.95, 7.39], [1.98, 6.98, 6.92], [0.94, 6.57, 0.87], [0.95, 0.1, 2.31], [4.97, 7.04, 7.45], [0.76, 8.71, 5.39], [6.12, 0.91, 5.87], [3.35, 4.91, 1.25], [0.8, 4.34, 2.19], [8.0, 8.31, 1.91], [2.0, 0.81, 10.37], [4.61, 4.21, 9.15], [5.7, 9.41, 4.48], [3.72, 9.6, 6.5], [4.96, 1.73, 2.98], [2.58, 2.45, 1.55], [5.33, 8.29, 2.14], [1.82, 8.8, 10.26], [10.06, 4.17, 7.33], [9.07, 6.07, 1.04], [0.38, 6.11, 4.75], [5.8, 4.41, 3.61], [6.54, 10.62, 1.86], [1.18, 9.94, 8.0], [1.53, 3.88, 9.05], [7.41, 3.79, 6.68], [9.23, 0.29, 8.36], [8.53, 3.76, 9.67], [2.89, 4.29, 3.68], [2.79, 6.61, 9.59], [4.63, 8.71, 10.19], [5.7, 10.42, 8.6], [3.15, 7.71, 1.39], [8.11, 1.34, 0.02], [10.18, 10.05, 10.59], [3.88, 10.45, 1.48], [7.52, 9.81, 10.14], [9.5, 1.64, 3.18], [9.78, 3.09, 1.03], [9.1, 1.28, 5.8], [4.31, 7.11, 4.82], [1.84, 4.19, 6.52]], "Si": [[9.39, 6.99, 8.23], [7.68, 6.94, 1.02], [10.18, 1.54, 4.65], [8.97, 9.95, 9.52], [2.13, 7.32, 0.15], [2.42, 3.97, 2.14], [5.24, 0.84, 1.73], [0.75, 7.18, 5.9], [4.3, 8.84, 1.02], [8.33, 2.89, 0.34], [6.88, 10.23, 5.31], [5.29, 6.35, 5.93], [0.8, 3.53, 7.6]], "Y": [[4.57, 6.09, 2.71], [8.61, 5.3, 5.79], [9.81, 9.82, 6.53], [6.47, 8.36, 8.67], [6.65, 4.55, 8.63], [2.33, 0.63, 6.55], [3.5, 2.55, 9.89], [8.76, 2.35, 7.69], [10.64, 4.86, 10.54], [9.37, 10.36, 2.02], [10.44, 6.66, 2.68], [5.04, 2.85, 4.82], [3.04, 8.51, 8.28], [3.23, 5.29, 7.9]]}}, "density": {"method": "The volume that VASP's r²SCAN+rVV10 gave after the learned potential's quench.", "known_error": "It was 4% from the measured density (root mean square) in 45 oxide glasses and dense films.", "g_per_cm3": 3.87}, "thermal_conductivity": {"method": "Calculated by the harmonic theory of Allen and Feldman, in r²SCAN+rVV10 without spin, by our plane-wave PAW DFT code. That relaxed the cell's atoms again at its volume, to 0.003 eV/Å, and found its force constants by perturbation theory, at 500 eV and Γ. They were interpolated to 4×4×4 wavevectors, with the long-ranged forces of the Born charges. A mode's diffusivity sums its couplings to the others by the heat flux, and we gave that sum's delta function a Gaussian's standard deviation of 1.3 meV, which is four spacings of the lower half of the modes. The modes have Bose–Einstein statistics, and the structure is frozen at every temperature. Anharmonicity, the long free paths of sound waves, any electrons' heat and a film's interfaces are left out.", "known_error": "It usually reads low, and it failed its check on films. For about 55 bulk oxide glasses at room temperature, it gave a median 0.8 of the measured value, and 0.65 to 1.1 for eight in ten. About a quarter of those were measured as diffusivities, which we multiplied by our own heat capacities. For 19 oxide and nitride films the median was 0.8 too, but that range was 0.5 to 1.6, and it predicted the changes between one laboratory's films no better than assuming none. In–Zn and In–Ga–Zn oxides read 0.45 to 0.75, and no oxide of Hf or Zr could be checked. Other temperatures are nearly unchecked, and the cold values can be much lower still, as Si₃N₄'s was at 100 K.", "at_300_k_w_per_m_k": 0.853, "along_x_y_and_z_at_300_k_w_per_m_k": [0.829, 0.856, 0.875], "by_temperature_w_per_m_k": {"100 K": 0.429, "150 K": 0.596, "200 K": 0.712, "250 K": 0.794, "300 K": 0.853, "400 K": 0.93, "500 K": 0.976, "600 K": 1.0}}, "dielectric_response": {"method": "Perturbation theory in r²SCAN+rVV10 by our DFT code, on a shifted 2×2×2 mesh, with the ions' part from the harmonic modes at Γ. One soft mode can dominate that part in a cell.", "known_error": "These weren't themselves checked against measurements. In 356 oxide cells both constants were a median 2% above those of a method in VASP, whose static constant erred by about 25% against measured oxides. That one was 1.6 to 1.8 times too high for five of nine films with much La or Zr, and only 0.4 to 0.6 of the four highest measured constants, those of Nb₂O₅, SrTa₂O₆, LaLuO₃ and a bismuth borate.", "electronic_dielectric_constant": 3.1, "static_dielectric_constant": 11.5, "mean_born_charges_e": {"Al": 2.79, "O": -1.96, "Si": 3.19, "Y": 3.71}}, "run_times": ["r²SCAN+rVV10 relaxation, perturbation theory with a field and Allen–Feldman sums in our DFT code (99 atoms): 717 s on 16 vCPUs (AMD EPYC)."]}